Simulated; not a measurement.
{"material": "amorphous Hf₃₆Ta₃₃Si₃₁ oxide", "family": "amorphous high-κ oxides", "design": {"base": "Ta", "second": "Si", "second_percent": 31, "third": "Hf", "third_percent": 36, "fourth": null, "fourth_percent": 0, "nitrogen": 0}, "nominal_atomic_percent": {"Hf": 11.37, "O": 68.4, "Si": 9.79, "Ta": 10.43}, "method": "One cell of this glass, which learned potentials quenched from the melt and DFT then relaxed. One cell's values scatter about the glass's. Springs kept the hot anions from pairing. So fast a quench leaves more disorder than a real glass has, and the composition may really crystallise or unmix. VASP then calculated the cells in r²SCAN+rVV10 at one k-point, without spin. A cell counts as relaxed if no force is over 0.15 eV/Å. A learned potential proposes how the ions follow a strain or a field, and directions in which it slides are pinned. That can leave one cell's modulus a fifth too high. The moduli are Voigt's averages, an upper bound. Neighbours are counted within 1.32 times the cation's usual distance to its three nearest anions, and their means are over the cations. The mean bond length averages each kind of bond's median. The formation energy is from the elements' crystals and molecules, whose runs had their own cutoff and k-meshes, with no correction. The electrons' responses are plain r²SCAN's. The spectrum is of independent electrons on a finer mesh, with the empty bands raised by HSE06's shift. Tauc's line is fitted where α is 30,000 to 200,000 per cm, and no gap is given where it ends well below the cells' lowest transitions. The index is at 633 nm, from ε∞ in a finite field, with that spectrum's dispersion.", "check_against_measurements": {"summary": "Against measurements on dense films and bulk glasses of oxides and oxynitrides, this method's mean error, and its root-mean-square error in a change, were: density 1% low and 5% (45 cases); Young's modulus 18% low and 21% (29 cases); index 1% high and 3% (34 cases); dielectric constant κ 3% low and 37% (76 cases); Tauc gap 13% low and 23% (31 cases, and 1 with no value). Over amorphous materials of all sorts, they were 1% high and 2% for 50 bond lengths, and 1% high and 13% for 53 coordination numbers. No formation energy or thermal conductivity was compared.", "properties": {"density": {"bar": "met", "least_change_taken_as_resolved": "12%"}, "Young's modulus": {"bar": "missed, with an error in a change of 21% (23% among films), against a bar of 11% and 64% for predicting no change", "least_change_taken_as_resolved": "26%"}, "refractive index": {"bar": "missed, with an error in a change of 4.1% among films, against a bar of 3.5% and 19% for predicting no change", "least_change_taken_as_resolved": "7%"}, "dielectric constant κ": {"bar": "missed, with an error in a change of 37% (45% among films), against a bar of 15% and 90% for predicting no change", "least_change_taken_as_resolved": "57%"}, "Tauc gap": {"bar": "missed, with an error in a change of 23%, against a bar of 9% and 39% for predicting no change", "least_change_taken_as_resolved": "26%"}, "mean bond length": {"bar": "missed, with an error in a change of 2.7% among films, against a bar of 2% and 22% for predicting no change", "least_change_taken_as_resolved": "4%"}, "mean coordination number": {"bar": "missed, with an error in a change of 13% (15% among films), against a bar of 10% and 69% for predicting no change", "least_change_taken_as_resolved": "17%"}}}, "atoms_in_the_cell": {"Hf": 11, "O": 67, "Si": 10, "Ta": 10}, "density_g_per_cm3": 5.995, "youngs_modulus_gpa": 78.244, "mean_coordination": 5.258, "mean_bond_length_angstrom": 1.921, "formation_energy_ev_per_atom": -3.207, "static_dielectric_constant": 10.518, "refractive_index": 1.831, "tauc_gap_ev": 5.428, "bulk_modulus_gpa": 54.218, "shear_modulus_gpa": 31.062, "electronic_dielectric_constant": 3.259, "hse06_gap_between_levels_at_gamma_ev": 5.211, "failures": [], "structure_from_the_learned_potential": {"cubic_cell_side_angstrom": 11.336, "positions_angstrom": {"Hf": [[2.491, 3.28, 2.945], [11.252, 1.454, 5.322], [4.672, 9.048, 1.157], [5.098, 5.245, 1.348], [6.161, 7.851, 10.102], [0.162, 1.338, 8.429], [8.864, 10.841, 4.003], [10.558, 6.83, 8.311], [11.156, 9.732, 6.289], [7.887, 11.107, 0.23], [2.202, 0.622, 0.058]], "O": [[1.775, 6.792, 3.961], [7.488, 10.802, 7.248], [3.226, 3.874, 4.771], [9.195, 1.708, 0.368], [9.149, 1.448, 4.525], [8.619, 7.251, 7.774], [9.987, 2.363, 9.145], [8.206, 6.136, 4.735], [1.07, 2.25, 4.06], [9.978, 3.507, 5.424], [1.008, 9.152, 0.071], [3.418, 4.342, 7.875], [8.623, 10.824, 2.135], [5.809, 9.567, 2.673], [9.263, 9.206, 5.285], [6.302, 0.968, 0.772], [0.798, 0.192, 6.781], [7.507, 3.674, 4.361], [1.181, 6.477, 7.891], [4.345, 8.959, 10.471], [10.79, 9.096, 8.299], [1.436, 8.782, 5.817], [6.529, 4.4, 8.392], [0.475, 1.227, 0.949], [3.786, 10.945, 0.964], [5.038, 2.306, 8.822], [6.546, 5.454, 2.663], [7.488, 2.013, 7.626], [5.338, 7.109, 0.599], [4.616, 3.253, 2.13], [10.258, 4.943, 7.725], [5.775, 8.916, 8.339], [4.744, 9.906, 5.126], [1.04, 6.816, 1.393], [6.987, 10.788, 4.732], [0.178, 0.014, 9.976], [2.307, 7.058, 10.404], [11.039, 7.368, 10.299], [3.21, 5.432, 2.226], [7.388, 6.277, 10.117], [5.644, 4.422, 10.961], [4.562, 10.896, 7.491], [9.621, 3.265, 2.79], [0.409, 2.796, 6.947], [8.005, 3.677, 10.337], [10.467, 3.791, 11.232], [0.955, 3.855, 1.853], [10.888, 10.92, 4.593], [5.394, 3.155, 6.431], [5.67, 5.485, 5.136], [2.739, 1.537, 2.054], [2.69, 10.936, 9.713], [6.686, 9.448, 11.31], [0.649, 5.114, 5.66], [10.701, 7.403, 6.267], [4.804, 6.584, 9.088], [9.774, 0.511, 7.393], [3.245, 6.337, 6.407], [6.816, 8.239, 5.969], [8.093, 0.347, 9.624], [2.918, 8.311, 8.182], [3.213, 8.106, 2.113], [1.818, 2.153, 9.409], [2.991, 4.745, 10.229], [9.387, 9.705, 11.025], [5.074, 0.655, 3.362], [3.705, 2.021, 11.158]], "Si": [[10.999, 4.196, 6.524], [8.271, 0.641, 8.06], [6.175, 2.911, 7.831], [6.886, 4.758, 9.951], [9.318, 2.821, 10.515], [8.965, 3.045, 4.232], [5.583, 10.545, 3.908], [6.957, 5.208, 4.189], [1.056, 7.498, 11.274], [2.319, 6.81, 2.433]], "Ta": [[4.236, 4.617, 6.048], [4.719, 1.384, 1.65], [10.937, 9.596, 10.162], [3.443, 3.085, 9.565], [10.859, 2.758, 1.404], [5.979, 9.902, 6.656], [1.458, 6.877, 5.842], [3.815, 9.748, 8.843], [3.038, 6.267, 8.807], [8.527, 7.559, 5.956]]}}, "structure_relaxed_by_dft": {"cubic_cell_side_angstrom": 11.239, "positions_angstrom": {"Hf": [[2.457, 3.239, 2.876], [11.05, 1.49, 5.224], [4.819, 8.923, 1.148], [5.005, 5.178, 1.26], [6.202, 7.756, 9.942], [0.285, 1.381, 8.307], [8.753, 10.73, 3.966], [10.431, 6.816, 8.321], [11.019, 9.721, 6.238], [7.862, 11.046, 0.206], [2.102, 0.291, 0.259]], "O": [[1.82, 6.765, 3.996], [7.537, 10.579, 7.202], [3.025, 3.753, 4.772], [9.138, 1.595, 0.398], [9.001, 1.451, 4.411], [8.491, 7.282, 7.793], [9.966, 2.318, 9.063], [8.074, 6.04, 4.721], [0.696, 2.324, 3.716], [9.75, 3.5, 5.394], [1.128, 9.272, 0.143], [3.475, 4.324, 7.88], [8.527, 10.712, 2.107], [5.896, 9.476, 2.701], [9.157, 9.105, 5.219], [6.204, 0.915, 0.664], [0.839, 0.245, 6.638], [7.298, 3.607, 4.297], [1.144, 6.428, 7.905], [4.404, 8.93, 10.374], [10.681, 9.091, 8.246], [1.392, 8.756, 5.778], [6.528, 4.306, 8.253], [0.428, 1.082, 1.082], [3.793, 10.731, 1.067], [5.048, 2.23, 8.794], [6.423, 5.422, 2.599], [7.426, 1.923, 7.452], [5.336, 6.999, 0.506], [4.516, 3.218, 2.042], [10.095, 4.949, 7.688], [5.734, 8.835, 8.232], [4.655, 9.833, 5.065], [1.074, 6.913, 1.466], [6.894, 10.75, 4.782], [0.236, 0.114, 9.919], [2.394, 7.104, 10.383], [11.052, 7.458, 10.279], [3.192, 5.388, 2.234], [7.364, 6.119, 10.05], [5.52, 4.267, 10.769], [4.586, 10.879, 7.438], [9.453, 3.36, 2.733], [0.367, 2.827, 6.794], [7.923, 3.511, 10.265], [10.392, 3.688, 11.218], [1.073, 3.826, 1.625], [10.752, 10.851, 4.512], [5.281, 3.047, 6.344], [5.502, 5.43, 5.064], [2.702, 1.403, 2.177], [2.682, 10.886, 9.651], [6.71, 9.308, 11.224], [0.519, 5.154, 5.584], [10.577, 7.374, 6.298], [4.809, 6.53, 8.996], [9.754, 0.533, 7.201], [3.19, 6.263, 6.426], [6.713, 8.136, 5.884], [8.119, 0.334, 9.494], [2.894, 8.271, 8.109], [3.34, 8.029, 2.149], [1.908, 2.293, 9.039], [2.956, 4.751, 10.209], [9.344, 9.63, 10.963], [5.091, 0.69, 3.315], [3.492, 1.848, 11.105]], "Si": [[10.797, 4.211, 6.452], [8.264, 0.603, 7.92], [6.118, 2.816, 7.718], [6.842, 4.611, 9.833], [9.291, 2.725, 10.46], [8.785, 3.053, 4.153], [5.532, 10.481, 3.883], [6.805, 5.163, 4.136], [1.167, 7.588, 0.012], [2.368, 6.799, 2.479]], "Ta": [[4.118, 4.515, 6.004], [4.646, 1.34, 1.587], [10.881, 9.597, 10.085], [3.494, 3.063, 9.58], [10.833, 2.69, 1.537], [5.943, 9.835, 6.565], [1.421, 6.857, 5.857], [3.817, 9.701, 8.768], [3.033, 6.213, 8.768], [8.428, 7.474, 5.936]]}}, "run_times": ["melt and quench on the learned potential PET-MAD-S 1.6 (with VASP's single points, to correct its pressure), 6 runs (98 to 102 atoms): 6,591 to 7,870 s each on 4 vCPUs (AMD EPYC).", "r²SCAN+rVV10 relaxation in VASP, 6 runs (98 to 102 atoms): 286 to 1,588 s each on 16 vCPUs (AMD EPYC, Intel Xeon).", "r²SCAN response to a field in VASP, 4 runs (98 atoms): 1,464 to 3,161 s each on 16 vCPUs (AMD EPYC, Intel Xeon).", "r²SCAN+rVV10 force constants in VASP, 4 runs (98 atoms): 541 to 986 s each on 16 vCPUs (AMD EPYC).", "r²SCAN+rVV10 elastic constants in VASP, 6 runs (98 to 102 atoms): 889 to 1,828 s each on 16 vCPUs (AMD EPYC).", "HSE06 levels in VASP, 4 runs (98 atoms): 165 to 360 s each on 16 vCPUs (AMD EPYC).", "r²SCAN optical spectrum in VASP, 4 runs (98 atoms): 536 to 807 s each on 16 vCPUs (AMD EPYC, Intel Xeon)."]}